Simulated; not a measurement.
{"formula": "Cu2HgSnTeSe3", "space_group": "Cm", "property": "orbital make-up of the electronic states", "method": {"name": "r²SCAN+rVV10, with Löwdin's projections of the states", "program": "our DFT code", "known_error": "In our tests on 61 crystals, our DFT code and VASP agreed within 0.05 eV on a centre and 1 point on a share nine times in ten, but another choice of orbitals often changes a share by 10 to 60% of itself, and typically moves a centre by 0.1 eV, or by 0.3 for an early metal's d and 0.7 for a metal's p."}, "notes": ["Our DFT code projects the states on free atoms' orbitals, made orthogonal by Löwdin's method, and our own script averages over energy, so counts and shares are approximate.", "A shell's centre is the mean energy of the middle 80% of its filled states, over all its element's atoms, and its marks are the means around their 10% and 90% points. Its count includes its share of the bonds, so a formally empty shell has one too.", "Energies are from the Fermi level, and states are counted down to −12 eV, or −17 for Hg 5d, Sn 5s, Sn 5p, Te 5s, Te 5p and Se 4p. A shell may have gaps between its marks, so its centre is a mean and needn't be a level. Weight in a distant band can pull a mark far out, and the centre too.", "Densities of states are of both spins, and are converged to about 5%, except beside narrow peaks and in dips. Those at the Fermi level are averaged over about 0.1 eV, so beside a steep edge they take in its tail.", "The rest of the states lies in shells that aren't named, such as most elements' outer s, or in no orbital, as between the atoms. Most metals' empty p shells aren't projected on, so their neighbours' counts and shares take in part of that weight.", "These states are calculated without spin–orbit coupling, which would split Hg 5d, Se 4p, Sn 5p and Te 5p.", "The remaining notes are on the crystal's structure and ground state.", "r²SCAN+rVV10 puts Cu's and Ag's filled d levels too high, so such a compound's gap is typically 0.6 to 1.1 eV too narrow, and can close."], "structure": {"cell": {"a": 8.397, "b": 8.381, "c": 7.146, "beta": 125.48}, "sites": [["Cu", "4b", 0, 0.2364, 0], ["Hg", "2a", 0.4911, 0, 0.4811], ["Sn", "2a", 0.9775, 0, 0.482], ["Te", "2a", 0.381, 0, 0.7807], ["Se", "2a", 0.8841, 0, 0.7686], ["Se", "4b", 0.3507, 0.2574, 0.2053]], "relaxed_in": "r²SCAN+rVV10", "starting_structure": "a calculated one from the Open Quantum Materials Database"}, "values": {"filled_shells": {"Cu 3d": {"electrons_per_atom": 9.8, "centre_eV": -2.17, "lower_mark_eV": -3.7, "upper_mark_eV": -1.0}, "Hg 5d": {"electrons_per_atom": 10.0, "centre_eV": -7.36, "lower_mark_eV": -7.7, "upper_mark_eV": -6.3}, "Sn 5s": {"electrons_per_atom": 1.4, "centre_eV": -8.47, "lower_mark_eV": -13.9, "upper_mark_eV": -4.3}, "Sn 5p": {"electrons_per_atom": 2.1, "centre_eV": null, "lower_mark_eV": null, "upper_mark_eV": -1.7}, "Te 5s": {"electrons_per_atom": 1.8, "centre_eV": -11.85, "lower_mark_eV": -12.1, "upper_mark_eV": -7.0}, "Te 5p": {"electrons_per_atom": 4.6, "centre_eV": -3.25, "lower_mark_eV": -6.2, "upper_mark_eV": -0.8}, "Se 4p": {"electrons_per_atom": 4.7, "centre_eV": -3.72, "lower_mark_eV": -6.4, "upper_mark_eV": -1.1}}, "states_at_the_fermi_level_per_eV_per_atom": 0.017, "mean_states_per_eV_per_atom_in_ranges_from_the_fermi_level": {"−1.5 to 0 eV": 0.65, "−0.3 to 0 eV": 0.13, "0 to 0.3 eV": 0.011, "0 to 1.5 eV": 0.17}, "shares_at_the_fermi_level_percent": {"Se 4p": 38, "Cu 3d": 34, "Te 5p": 18, "Sn 5s": 2, "Hg 5d": 1, "Sn 5p": 1, "the rest": 5}, "states_at_the_fermi_level_per_eV_per_atom_of_its_element": {"Cu 3d": 0.023, "Hg 5d": 0.002, "Sn 5s": 0.002, "Sn 5p": 0.002, "Te 5s": 0.0, "Te 5p": 0.025, "Se 4p": 0.017}}, "ground_state": {"method": "r²SCAN+rVV10", "program": "our DFT code", "energy_above_hull_meV_per_atom": 30, "magnetic_order": "none"}, "notes_on_the_results": {"notes": ["Part of Sn 5p lies far down, among the s bands, which pull its lower mark down to −13.6 eV, and can pull its centre too, which comes out at −5.45 eV, so neither is given as a value.", "Within 1.5 eV of the Fermi level the density of states, per eV and atom and averaged over about 0.1 eV, is highest (1.22) at the lower end of that range. Within 1.5 eV of the Fermi level it is lowest (0.009) at +0.10 eV."]}, "run_times": {"this_property": ["Our DFT code, r²SCAN+rVV10 single point with density of states (8 atoms, 294 k-points, 1,859-point k-mesh for the density of states): 63 s on 16 vCPUs (AMD EPYC)."]}}